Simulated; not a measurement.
{"formula": "Hf2ON2", "space_group": "P1", "property": "orbital make-up of the electronic states", "method": {"name": "r²SCAN, with Löwdin's projections of the states", "program": "our DFT code", "known_error": "In our tests on 61 crystals, our DFT code and VASP agreed within 0.05 eV on a centre and 1 point on a share nine times in ten, but another choice of orbitals often changes a share by 10 to 60% of itself, and typically moves a centre by 0.1 eV, or by 0.3 for an early metal's d and 0.7 for a metal's p."}, "notes": ["Our DFT code projects the states on free atoms' orbitals, made orthogonal by Löwdin's method, and our own script averages over energy, so counts and shares are approximate.", "A shell's centre is the mean energy of the middle 80% of its filled states, over all its element's atoms, and its marks are the means around their 10% and 90% points. Its count includes its share of the bonds, so a formally empty shell has one too.", "What a shell has below the lowest energy that is counted, as in the 2s bands of N, O and F, is left out, so its count can be short.", "Energies are from the valence-band top, and states are counted down to −12 eV. A shell may have gaps between its marks, so its centre is a mean and needn't be a level. Weight in a distant band can pull a mark far out, and the centre too.", "The shares of the highest filled and the lowest empty state are means over any states that are degenerate with them. Those within 0.3 eV can differ, since a flatter band nearby can outweigh that state.", "The rest of the states lies in shells that aren't named, such as most elements' outer s, or in no orbital, as between the atoms. Most metals' empty p shells aren't projected on, so their neighbours' counts and shares take in part of that weight.", "These states are calculated without spin–orbit coupling, which would split Hf 5d.", "The remaining notes are on the crystal's structure and ground state.", "The gap in r²SCAN is typically 20 to 30% too narrow, by our tests."], "structure": {"cell": {"a": 8.689, "b": 8.705, "c": 8.704, "alpha": 109.6, "beta": 109.45, "gamma": 109.24}, "sites": [["Hf", "1a", 0, 0, 0], ["Hf", "1a", 0.0036, 0.509, 0.5024], ["Hf", "1a", 0.0485, 0.2622, 0.7332], ["Hf", "1a", 0.2193, 0.4714, 0.1884], ["Hf", "1a", 0.2426, 0.21, 0.4716], ["Hf", "1a", 0.2614, 0.7278, 0.9696], ["Hf", "1a", 0.2842, 0.9717, 0.7633], ["Hf", "1a", 0.4716, 0.1842, 0.2251], ["Hf", "1a", 0.4976, 0.427, 0.9391], ["Hf", "1a", 0.5028, 0.9376, 0.4332], ["Hf", "1a", 0.5329, 0.755, 0.7152], ["Hf", "1a", 0.7135, 0.4679, 0.6879], ["Hf", "1a", 0.7543, 0.712, 0.4826], ["Hf", "1a", 0.7638, 0.2411, 0.983], ["Hf", "1a", 0.7929, 0.9817, 0.2628], ["Hf", "1a", 0.966, 0.6921, 0.2267], ["O", "1a", 0.2181, 0.737, 0.2147], ["O", "1a", 0.2675, 0.2728, 0.2509], ["O", "1a", 0.4764, 0.4942, 0.7071], ["O", "1a", 0.5198, 0.995, 0.7045], ["O", "1a", 0.7063, 0.6915, 0.2039], ["O", "1a", 0.7351, 0.9845, 0.0087], ["O", "1a", 0.7841, 0.9939, 0.5165], ["O", "1a", 0.9798, 0.4867, 0.7519], ["N", "1a", 0.0088, 0.2545, 0.4631], ["N", "1a", 0.023, 0.7732, 0.5079], ["N", "1a", 0.0232, 0.9498, 0.2317], ["N", "1a", 0.2067, 0.9504, 0.9643], ["N", "1a", 0.2442, 0.1803, 0.7019], ["N", "1a", 0.2885, 0.71, 0.7361], ["N", "1a", 0.2988, 0.4987, 0.9874], ["N", "1a", 0.4777, 0.6789, 0.4401], ["N", "1a", 0.4879, 0.1847, 0.4888], ["N", "1a", 0.5248, 0.9567, 0.2013], ["N", "1a", 0.5279, 0.2348, 0.0209], ["N", "1a", 0.7202, 0.4496, 0.4306], ["N", "1a", 0.7634, 0.4649, 0.9413], ["N", "1a", 0.7921, 0.7531, 0.7483], ["N", "1a", 0.9758, 0.2032, 0.9232], ["N", "1a", 0.9959, 0.4529, 0.2464]], "relaxed_in": "r²SCAN", "starting_structure": "a calculated one from the Materials Project"}, "values": {"filled_shells": {"Hf 5d": {"electrons_per_atom": 1.9, "centre_eV": -3.37, "lower_mark_eV": -5.3, "upper_mark_eV": -1.3}, "O 2p": {"electrons_per_atom": 5.0, "centre_eV": -4.15, "lower_mark_eV": -5.5, "upper_mark_eV": -1.7}, "N 2p": {"electrons_per_atom": 4.2, "centre_eV": -2.21, "lower_mark_eV": -4.3, "upper_mark_eV": -0.6}}, "shares_within_0.3_eV_of_the_valence_band_top_percent": {"N 2p": 80, "Hf 5d": 10, "O 2p": 5, "the rest": 5}, "shares_within_0.3_eV_of_the_conduction_band_bottom_percent": {"Hf 5d": 89, "N 2p": 6, "O 2p": 2, "the rest": 2}, "shares_of_the_highest_filled_state_percent": {"N 2p": 84, "Hf 5d": 8, "O 2p": 3, "the rest": 5}, "shares_of_the_lowest_empty_state_percent": {"Hf 5d": 91, "N 2p": 5, "O 2p": 2, "the rest": 2}}, "ground_state": {"method": "r²SCAN", "program": "our DFT code", "energy_above_hull_meV_per_atom": 0, "magnetic_order": "none"}, "run_times": {"this_property": ["Our DFT code, r²SCAN single point with density of states (40 atoms, 4×4×4 k-mesh, 8×8×8 k-mesh for the density of states): 15 min on 16 vCPUs (AMD EPYC)."]}}